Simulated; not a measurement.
{"series": "Responses to fields and strains: ZrO2 with 2n Yb on cation sites and n anion vacancies, in a cell of 32 formula units, stress-free", "what_changes": "the number n", "about": "These values are gathered from the members' own records, and the series may have further members that aren't given here. A pair of members is compared in the methods that have both. The methods disagree on it if two put it in opposite orders, each by more than any stated margin, and it's otherwise too close to tell if one is within that margin. Signs are counted likewise. A percentage is null where the mean size is within the margin. Agreement between methods doesn't show that they're right.", "quantities": [{"quantity": "the polar phase's mean static permittivity", "methods_and_checks": ["DFT, for one domain at 0 K, from structures that the learned potential PET-MAD proposed. Each functional has its own relaxations. Against measurements, the static permittivity of stress-free cells in r²SCAN+rVV10 had errors of −31 to +145% (8 values) in HfO2 and its alloys and −11 to +27% (6 values) in ZrO2 and its alloys."], "members": [{"member": "n = 0 (Zr32O64)", "r²SCAN+rVV10": 25.0, "r²SCAN": 25.8, "PBEsol": 26.4, "LDA": 24.5, "HSE06": 24.8}, {"member": "n = 1 (Zr30Yb2O63)", "r²SCAN+rVV10": 25.0, "r²SCAN": 25.8, "PBEsol": 26.3, "LDA": 24.7, "HSE06": 24.8}, {"member": "n = 2 (Zr28Yb4O62)", "note": "In LDA and HSE06 the polar cell lies 26 to 29% of the way from the pure phase to the tetragonal phase, so its piezoelectric constants can be far from an undistorted one's. The polar phase's ions don't respond linearly to fields of ±1 MV/cm in r²SCAN+rVV10, so its linear values may hold only for much smaller ones. The polar phase's atoms moved further after its cell was relaxed, which leaves a stress of 0.3 GPa in LDA.", "r²SCAN+rVV10": 30.7, "r²SCAN": 30.1, "PBEsol": 30.8, "LDA": 34.2, "HSE06": 28.6}, {"member": "n = 3 (Zr26Yb6O61)", "note": "In every method the polar cell lies 38 to 41% of the way from the pure phase to the tetragonal phase, so its piezoelectric constants can be far from an undistorted one's.", "r²SCAN+rVV10": 28.2, "r²SCAN": 29.3, "PBEsol": 29.8, "LDA": 28.4, "HSE06": 28.2}], "agreement": {"margin": 0.3, "all methods": {"on_each_member's_sign": {"agree": 4, "disagree": 0}, "on_each_pair's_order": {"agree": 5, "disagree": 0, "too_close_to_tell": 1}}, "r²SCAN against r²SCAN+rVV10": {"on_each_member's_sign": {"agree": 4, "disagree": 0}, "on_each_pair's_order": {"agree": 5, "disagree": 0, "too_close_to_tell": 1}, "mean_difference": 0.525, "mean_absolute_difference_as_percent_of_the_mean_size": 3.0, "mean_absolute_difference_in_changes_between_members_as_percent_of_their_mean_size": 25.1}, "PBEsol against r²SCAN+rVV10": {"on_each_member's_sign": {"agree": 4, "disagree": 0}, "on_each_pair's_order": {"agree": 5, "disagree": 0, "too_close_to_tell": 1}, "mean_difference": 1.1, "mean_absolute_difference_as_percent_of_the_mean_size": 4.0, "mean_absolute_difference_in_changes_between_members_as_percent_of_their_mean_size": 22.7}, "LDA against r²SCAN+rVV10": {"on_each_member's_sign": {"agree": 4, "disagree": 0}, "on_each_pair's_order": {"agree": 5, "disagree": 0, "too_close_to_tell": 1}, "mean_difference": 0.725, "mean_absolute_difference_as_percent_of_the_mean_size": 4.1, "mean_absolute_difference_in_changes_between_members_as_percent_of_their_mean_size": 61.6}, "HSE06 against r²SCAN+rVV10": {"on_each_member's_sign": {"agree": 4, "disagree": 0}, "on_each_pair's_order": {"agree": 5, "disagree": 0, "too_close_to_tell": 1}, "mean_difference": -0.625, "mean_absolute_difference_as_percent_of_the_mean_size": 2.3, "mean_absolute_difference_in_changes_between_members_as_percent_of_their_mean_size": 31.0}}}, {"quantity": "the polar phase's e33, in C/m²", "methods_and_checks": ["DFT, for one domain at 0 K, from structures that the learned potential PET-MAD proposed. Each functional has its own relaxations. Signs are for an axis along the polarisation, as counted from the fluorite structure. This quantity wasn't checked against measurements in HfO2 or ZrO2."], "members": [{"member": "n = 0 (Zr32O64)", "r²SCAN+rVV10": -1.66, "r²SCAN": -1.48, "PBEsol": -1.56, "LDA": -1.78, "HSE06": -1.41}, {"member": "n = 1 (Zr30Yb2O63)", "r²SCAN+rVV10": -1.45, "r²SCAN": -1.25, "PBEsol": -1.35, "LDA": -1.57, "HSE06": -1.16}, {"member": "n = 2 (Zr28Yb4O62)", "note": "In LDA and HSE06 the polar cell lies 26 to 29% of the way from the pure phase to the tetragonal phase, so its piezoelectric constants can be far from an undistorted one's. The polar phase's ions don't respond linearly to fields of ±1 MV/cm in r²SCAN+rVV10, so its linear values may hold only for much smaller ones. The polar phase's atoms moved further after its cell was relaxed, which leaves a stress of 0.3 GPa in LDA.", "r²SCAN": -0.3, "PBEsol": -0.41, "LDA": 0.61, "HSE06": -0.22}, {"member": "n = 3 (Zr26Yb6O61)", "note": "In every method the polar cell lies 38 to 41% of the way from the pure phase to the tetragonal phase, so its piezoelectric constants can be far from an undistorted one's.", "r²SCAN": 0.24, "PBEsol": 0.28, "LDA": -0.24, "HSE06": 0.31}]}, {"quantity": "the polar phase's d33 with its plane clamped, in pm/V", "methods_and_checks": ["DFT, for one domain at 0 K, from structures that the learned potential PET-MAD proposed. Each functional has its own relaxations. Signs are for an axis along the polarisation, as counted from the fluorite structure. This quantity wasn't checked against measurements in HfO2 or ZrO2."], "members": [{"member": "n = 0 (Zr32O64)", "r²SCAN+rVV10": -4.43, "r²SCAN": -3.9, "PBEsol": -4.29, "LDA": -4.76, "HSE06": -3.56}, {"member": "n = 1 (Zr30Yb2O63)", "r²SCAN+rVV10": -3.9, "r²SCAN": -3.33, "PBEsol": -3.74, "LDA": -4.2, "HSE06": -2.97}, {"member": "n = 2 (Zr28Yb4O62)", "note": "In LDA and HSE06 the polar cell lies 26 to 29% of the way from the pure phase to the tetragonal phase, so its piezoelectric constants can be far from an undistorted one's. The polar phase's softest strain has a modulus of 16 GPa in r²SCAN+rVV10, 44 GPa in r²SCAN, 43 GPa in PBEsol, 41 GPa in LDA and 47 GPa in HSE06, so the constants d that involve it are uncertain. The polar phase's ions don't respond linearly to fields of ±1 MV/cm in r²SCAN+rVV10, so its linear values may hold only for much smaller ones. The polar phase's atoms moved further after its cell was relaxed, which leaves a stress of 0.3 GPa in LDA.", "r²SCAN": -0.81, "PBEsol": -1.17, "LDA": 2.62, "HSE06": -0.62}, {"member": "n = 3 (Zr26Yb6O61)", "note": "In every method the polar cell lies 38 to 41% of the way from the pure phase to the tetragonal phase, so its piezoelectric constants can be far from an undistorted one's.", "r²SCAN": 0.66, "PBEsol": 0.8, "LDA": -0.59, "HSE06": 0.84}]}, {"quantity": "the tetragonal phase's mean static permittivity", "methods_and_checks": ["DFT, for one domain at 0 K, from structures that the learned potential PET-MAD proposed. Each functional has its own relaxations. Against measurements, the static permittivity of stress-free cells in r²SCAN+rVV10 had errors of −31 to +145% (8 values) in HfO2 and its alloys and −11 to +27% (6 values) in ZrO2 and its alloys."], "members": [{"member": "n = 0 (Zr32O64)", "r²SCAN+rVV10": 48.7, "r²SCAN": 56.8, "PBEsol": 51.5, "LDA": 40.2, "HSE06": 52.3}, {"member": "n = 1 (Zr30Yb2O63)", "r²SCAN+rVV10": 40.7, "r²SCAN": 46.3, "PBEsol": 43.3, "LDA": 35.8, "HSE06": 43.3}, {"member": "n = 2 (Zr28Yb4O62)", "r²SCAN+rVV10": 33.2, "r²SCAN": 35.0, "PBEsol": 35.8, "LDA": 32.6, "HSE06": 33.8}, {"member": "n = 3 (Zr26Yb6O61)", "note": "In r²SCAN+rVV10 it's nearer to the cubic phase than to the tetragonal one. In r²SCAN, LDA and HSE06 the tetragonal cell has distorted with the cell's own period, and only 49 to 74% of the Hf and Zr that could have eight bonds keep them. That can halve its permittivity.", "r²SCAN+rVV10": 32.3, "r²SCAN": 30.4, "PBEsol": 35.4, "LDA": 31.1, "HSE06": 29.2}], "agreement": {"margin": 0.4, "all methods": {"on_each_member's_sign": {"agree": 4, "disagree": 0}, "on_each_pair's_order": {"agree": 5, "disagree": 0, "too_close_to_tell": 1}}, "r²SCAN against r²SCAN+rVV10": {"on_each_member's_sign": {"agree": 4, "disagree": 0}, "on_each_pair's_order": {"agree": 6, "disagree": 0}, "mean_difference": 3.4, "mean_absolute_difference_as_percent_of_the_mean_size": 11.2, "mean_absolute_difference_in_changes_between_members_as_percent_of_their_mean_size": 59.6}, "PBEsol against r²SCAN+rVV10": {"on_each_member's_sign": {"agree": 4, "disagree": 0}, "on_each_pair's_order": {"agree": 5, "disagree": 0, "too_close_to_tell": 1}, "mean_difference": 2.77, "mean_absolute_difference_as_percent_of_the_mean_size": 7.2, "mean_absolute_difference_in_changes_between_members_as_percent_of_their_mean_size": 3.0}, "LDA against r²SCAN+rVV10": {"on_each_member's_sign": {"agree": 4, "disagree": 0}, "on_each_pair's_order": {"agree": 6, "disagree": 0}, "mean_difference": -3.8, "mean_absolute_difference_as_percent_of_the_mean_size": 9.8, "mean_absolute_difference_in_changes_between_members_as_percent_of_their_mean_size": 48.3}, "HSE06 against r²SCAN+rVV10": {"on_each_member's_sign": {"agree": 4, "disagree": 0}, "on_each_pair's_order": {"agree": 6, "disagree": 0}, "mean_difference": 0.925, "mean_absolute_difference_as_percent_of_the_mean_size": 6.4, "mean_absolute_difference_in_changes_between_members_as_percent_of_their_mean_size": 39.0}}}, {"quantity": "the monoclinic phase's mean static permittivity", "methods_and_checks": ["DFT, for one domain at 0 K, from structures that the learned potential PET-MAD proposed. Each functional has its own relaxations. Against measurements, the static permittivity of stress-free cells in r²SCAN+rVV10 had errors of −31 to +145% (8 values) in HfO2 and its alloys and −11 to +27% (6 values) in ZrO2 and its alloys."], "members": [{"member": "n = 0 (Zr32O64)", "r²SCAN+rVV10": 19.8, "r²SCAN": 20.1, "PBEsol": 20.6, "LDA": 19.5, "HSE06": 19.2}, {"member": "n = 1 (Zr30Yb2O63)", "r²SCAN+rVV10": 19.4, "r²SCAN": 19.7, "PBEsol": 20.2, "LDA": 19.1, "HSE06": 19.0}, {"member": "n = 2 (Zr28Yb4O62)", "r²SCAN+rVV10": 18.7, "r²SCAN": 19.2, "PBEsol": 19.6, "LDA": 18.4, "HSE06": 18.5}, {"member": "n = 3 (Zr26Yb6O61)", "note": "In every method the monoclinic cell lies 29 to 35% of the way from the pure phase to the tetragonal phase, so its permittivity can be far from an undistorted one's.", "r²SCAN+rVV10": 19.7, "r²SCAN": 19.9, "PBEsol": 20.3, "LDA": 19.4, "HSE06": 19.3}], "agreement": {"margin": 0.2, "all methods": {"on_each_member's_sign": {"agree": 4, "disagree": 0}, "on_each_pair's_order": {"agree": 3, "disagree": 0, "too_close_to_tell": 3}}, "r²SCAN against r²SCAN+rVV10": {"on_each_member's_sign": {"agree": 4, "disagree": 0}, "on_each_pair's_order": {"agree": 4, "disagree": 0, "too_close_to_tell": 2}, "mean_difference": 0.325, "mean_absolute_difference_as_percent_of_the_mean_size": 1.7, "mean_absolute_difference_in_changes_between_members_as_percent_of_their_mean_size": 25.0}, "PBEsol against r²SCAN+rVV10": {"on_each_member's_sign": {"agree": 4, "disagree": 0}, "on_each_pair's_order": {"agree": 4, "disagree": 0, "too_close_to_tell": 2}, "mean_difference": 0.775, "mean_absolute_difference_as_percent_of_the_mean_size": 4.0, "mean_absolute_difference_in_changes_between_members_as_percent_of_their_mean_size": 25.0}, "LDA against r²SCAN+rVV10": {"on_each_member's_sign": {"agree": 4, "disagree": 0}, "on_each_pair's_order": {"agree": 5, "disagree": 0, "too_close_to_tell": 1}, "mean_difference": -0.3, "mean_absolute_difference_as_percent_of_the_mean_size": 1.5, "mean_absolute_difference_in_changes_between_members_as_percent_of_their_mean_size": 0.0}, "HSE06 against r²SCAN+rVV10": {"on_each_member's_sign": {"agree": 4, "disagree": 0}, "on_each_pair's_order": {"agree": 4, "disagree": 0, "too_close_to_tell": 2}, "mean_difference": -0.4, "mean_absolute_difference_as_percent_of_the_mean_size": 2.1, "mean_absolute_difference_in_changes_between_members_as_percent_of_their_mean_size": 33.3}}}]}